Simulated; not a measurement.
{"formula": "Ba2CoIr3O12", "space_group": "C2/m", "property": "orbital make-up of the electronic states", "method": {"name": "r²SCAN+U (U = 2.3 eV on Co), with Löwdin's projections of the states", "program": "our DFT code", "known_error": "In our tests on eleven compounds of Cr to Ni, VASP's U, which acts on other orbitals than our DFT code's, gave the d states 1 to 9 points more of the valence edge, in one made the lowest empty state another band's, and moved the d states' centre up by up to 0.4 eV and the anion's p down by up to 0.6 in the five where those were compared, while another choice of orbitals often changes a share by 10 to 60% of itself."}, "notes": ["Our DFT code projects the states on free atoms' orbitals, made orthogonal by Löwdin's method, and our own script averages over energy, so counts and shares are approximate.", "A shell's centre is the mean energy of the middle 80% of its filled states, over all its element's atoms, and its marks are the means around their 10% and 90% points. Its count includes its share of the bonds, so a formally empty shell has one too.", "What a shell has below the lowest energy that is counted, as in the 2s bands of N, O and F, is left out, so its count can be short.", "Energies are from the Fermi level, and states are counted down to −12 eV, or −17 for Ba 5p. A shell may have gaps between its marks, so its centre is a mean and needn't be a level. Weight in a distant band can pull a mark far out, and the centre too.", "The U lowers the filled states of the shell that it acts on and raises the empty ones, so these figures depend on its size.", "Densities of states are of both spins, and are converged to about 5%, except beside narrow peaks and in dips. Those at the Fermi level are averaged over about 0.1 eV, so beside a steep edge they take in its tail.", "The rest of the states lies in shells that aren't named, such as most elements' outer s, or in no orbital, as between the atoms. Most metals' empty p shells aren't projected on, so their neighbours' counts and shares take in part of that weight.", "The empty d shell of Ba is projected on for the shares, and not for the counts.", "The d shell of Ba is wide enough to take in part of the neighbours' states, so its weight at the Fermi level can be too high.", "These states are calculated without spin–orbit coupling, which would split Ba 5p and Ir 5d.", "The remaining notes are on the crystal's structure and ground state.", "The magnetic orders were compared without spin–orbit coupling, which is strong on Ir, and can change which is lowest.", "r²SCAN+U can choose the wrong magnetic order, or give one to a crystal that really has none.", "With a U, an order of the d orbitals can distort a crystal far more than it really does."], "caution": "The crystal's structure or ground state is in some doubt; see the notes after the results.", "structure": {"cell": {"a": 11.877, "b": 7.053, "c": 6.934, "beta": 124.01}, "sites": [["Ba", "4i", 0.356, 0, 0.6425], ["Co", "2a", 0, 0, 0], ["Ir", "2c", 0, 0, 0.5], ["Ir", "4e", 0.25, 0.25, 0], ["O", "4i", 0.0707, 0, 0.3156], ["O", "4i", 0.3367, 0, 0.0687], ["O", "8j", 0.1237, 0.1918, 0.0752], ["O", "8j", 0.1339, 0.1998, 0.6669]], "relaxed_in": "r²SCAN+U (U = 2.3 eV on Co)", "starting_structure": "a calculated one from the Alexandria database"}, "values": {"filled_shells": {"Ba 5p": {"electrons_per_atom": 5.9, "centre_eV": -12.28, "lower_mark_eV": -12.4, "upper_mark_eV": -12.1}, "Co 3d": {"electrons_per_atom": 6.9, "centre_eV": -3.76, "lower_mark_eV": -6.7, "upper_mark_eV": -1.1}, "Ir 5d": {"electrons_per_atom": 6.2, "centre_eV": -4.51, "lower_mark_eV": -7.6, "upper_mark_eV": -0.4}, "O 2p": {"electrons_per_atom": 4.9, "centre_eV": -3.64, "lower_mark_eV": -7.1, "upper_mark_eV": -1.0}}, "states_at_the_fermi_level_per_eV_per_atom": 0.45, "mean_states_per_eV_per_atom_in_ranges_from_the_fermi_level": {"−1.5 to 0 eV": 0.55, "−0.3 to 0 eV": 0.6, "0 to 0.3 eV": 0.26, "0 to 1.5 eV": 0.3}, "shares_at_the_fermi_level_percent": {"O 2p": 47, "Ir 5d": 45, "Co 3d": 3, "Ba 5d": 2, "the rest": 3}, "states_at_the_fermi_level_per_eV_per_atom_of_its_element": {"Ba 5d": 0.078, "Co 3d": 0.22, "Ir 5d": 1.21, "O 2p": 0.31}}, "ground_state": {"method": "r²SCAN+U", "program": "our DFT code", "energy_above_hull_meV_per_atom": 70, "magnetic_order": "ferrimagnetic", "kind_of_order_is_decided_in_this_method": false}, "notes_on_the_results": {"notes": ["Within 1.5 eV of the Fermi level the density of states, per eV and atom and averaged over about 0.1 eV, is highest (0.68) at −0.30 eV. Unaveraged, it is under 0.002, as in a gap or a very light band, from about +1.48 to +1.68 eV.", "The remaining notes are on the crystal's structure and ground state.", "The crystal's structure is within 0.1 Å of space group R-3m.", "The crystal's relaxation began in space group R-3m with 18 atoms in the primitive cell, and didn't keep that symmetry.", "The magnetic order is undecided, since the lowest states are too close to rank with confidence.", "The electrons with a U may settle in several states, and this is the lowest that a search found in this cell.", "The crystal comes out as a metal with its U, which suits insulators: a U favours moments, and an order of charges or orbitals that would open a gap can be missed."]}, "run_times": {"this_property": ["Our DFT code, r²SCAN+U single point with density of states, 2 runs (18 atoms, 6×6×6 k-mesh, 12×12×12 k-mesh for the density of states, spin-polarised): 2.8 to 4.0 min each on 16 vCPUs (AMD EPYC).", "Of these, the runs added for the analysis of the shells (methods run: r²SCAN+U) used 45 vCPU-minutes.", "Of these, the runs added for the analysis of the Fermi level (methods run: r²SCAN+U) used 64 vCPU-minutes.", "A calculation may also rest on runs that weren't added for it."]}}